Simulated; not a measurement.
{"formula": "Ba2GeSb4S10", "space_group": "P4_2/mbc", "property": "phonon spectrum", "method": {"name": "harmonic phonons by finite displacements in r²SCAN+rVV10", "program": "The DFT code for the forces and phonopy 4.13 for the interpolation, with our own scripts for the force constants and sums", "known_error": "In our tests of r²SCAN on insulators without moments, the highest optical frequency at Γ, without any longitudinal shift, was typically 1.3% from the measured one (91 crystals) and the entropy at 298 K 1.2% (62), with nine in ten within about 6 and 4%, but one soft polar mode was 30% too low."}, "notes": ["The force constants are from frozen waves at 2 distinct wavevectors, on a superlattice that is at least 16 Å across.", "The LO–TO splitting is from Born charges and ε∞ found by perturbation theory with r²SCAN.", "The sums over the modes are given whether or not the crystal survives to each temperature, and leave out anharmonicity and thermal expansion.", "An instability between the calculated wavevectors could be missed, as could a weak one to a uniform strain.", "The Debye temperature is that of a Debye spectrum with the same mean frequency, and can lie far from the usual one, which rests on the sound waves.", "The dispersion's lines are in the reciprocal axes of the conventional cell, and run from Γ up to the wave that doubles the primitive cell. A point with * is interpolated, which is least sure for the lowest branches, and can make a real mode imaginary. At ζ = 0 the longitudinal modes have their shift for that direction. Only the lowest and the highest modes are listed, and … stands for the rest.", "The values leave out spin–orbit coupling.", "The remaining notes are on the crystal's structure and ground state.", "The gap in r²SCAN+rVV10 is typically 20 to 30% too narrow, by our tests."], "values": {"has_imaginary_modes": false, "highest_frequency_cm-1": 402, "optical_frequencies_at_gamma_cm-1": [38, 38, 38, 40, 40, 42, 43, 43, 47, 47, 49, 51, 51, 51, 52, 53, 53, 57, 57, 57, 61, 62, 62, 63, 63, 64, 64, 65, 66, 67, 67, 67, 67, 69, 69, 73, 73, 73, 73, 77, 77, 77, 78, 80, 80, 83, 84, 84, 85, 85, 85, 86, 86, 86, 88, 91, 92, 93, 95, 97, 97, 99, 100, 100, 106, 106, 108, 112, 112, 115, 115, 117, 118, 120, 121, 123, 127, 128, 128, 129, 129, 131, 131, 132, 132, 132, 132, 133, 134, 134, 139, 141, 141, 141, 142, 143, 144, 144, 146, 151, 154, 156, 156, 157, 159, 159, 161, 161, 161, 165, 167, 168, 169, 169, 171, 172, 177, 179, 179, 181, 183, 184, 186, 186, 187, 187, 187, 189, 190, 192, 192, 193, 196, 199, 201, 206, 206, 214, 214, 217, 219, 219, 219, 220, 224, 227, 227, 233, 233, 235, 238, 243, 245, 298, 298, 300, 301, 310, 310, 314, 314, 314, 315, 317, 317, 318, 318, 319, 320, 320, 320, 322, 322, 322, 323, 330, 332, 349, 349, 350, 351, 351, 351, 352, 352, 363, 363, 364, 365, 375, 375, 376, 376, 382, 382, 386, 386, 386, 388, 395, 402], "frequencies_at_zone_boundary_cm-1": {"A": [32, 32, 32, 32, 41, 41, 41, 41, 42, 42, 42, 42, 49, 49, 49, 49, 51, 51, 51, 51, 57, 57, 57, 57, 62, 62, 62, 62, 65, 65, 65, 65, 65, 65, 65, 65, 74, 74, 74, 74, 77, 77, 77, 77, 79, 79, 79, 79, 80, 80, 80, 80, 85, 85, 85, 85, 90, 90, 90, 90, 99, 99, 99, 99, 101, 101, 101, 101, 107, 107, 107, 107, 121, 121, 121, 121, 124, 124, 124, 124, 126, 126, 126, 126, 132, 132, 132, 132, 137, 137, 137, 137, 138, 138, 138, 138, 144, 144, 144, 144, 153, 153, 153, 153, 153, 153, 153, 153, 162, 162, 162, 162, 164, 164, 164, 164, 176, 176, 176, 176, 176, 176, 176, 176, 183, 183, 183, 183, 186, 186, 186, 186, 199, 199, 199, 199, 204, 204, 204, 204, 220, 220, 220, 220, 220, 220, 220, 220, 231, 231, 231, 231, 240, 240, 240, 240, 305, 305, 305, 305, 307, 307, 307, 307, 316, 316, 316, 316, 318, 318, 318, 318, 324, 324, 324, 324, 328, 328, 328, 328, 350, 350, 350, 350, 352, 352, 352, 352, 364, 364, 364, 364, 376, 376, 376, 376, 386, 386, 386, 386, 393, 393, 393, 393]}, "dispersion_cm-1": {"(ζ, 0, 0)": {"ζ = 0": [0, 0, 0, 38, 38, 38, 40, 41, 42, 43, 43, 47, 47, 49, 51, 51, 51, 52, 53, 53, "…", 386, 388, 389, 395, 402], "ζ = 1/4*": [14, 15, 24, 36, 37, 38, 39, 41, 42, 42, 44, 46, 46, 47, 49, 49, "…", 386, 387, 389, 396, 401], "ζ = 1/2*": [27, 27, 28, 28, 35, 35, 40, 40, 43, 43, 45, 45, 46, 46, 48, 48, 50, 50, 51, 51, 54, 54, 57, 57, 61, 61, 64, 64, 66, 66, "…", 376, 376, 384, 384, 387, 387, 388, 388, 398, 398]}, "(ζ, ζ, 0)": {"ζ = 0": [0, 0, 0, 38, 38, 38, 40, 41, 42, 43, 43, 47, 47, 49, 51, 51, 51, 52, 53, 53, "…", 386, 388, 389, 395, 402], "ζ = 1/4*": [19, 19, 31, 36, 37, 37, 37, 40, 41, 42, 43, 44, 46, 48, 49, "…", 387, 387, 389, 396, 399], "ζ = 1/2*": [28, 28, 32, 32, 35, 35, 36, 36, 39, 39, 43, 43, 49, 49, 51, 51, 51, 51, 56, 56, 56, 56, 58, 58, 59, 59, 60, 60, 64, 64, "…", 377, 377, 383, 383, 387, 387, 389, 389, 396, 396]}, "(0, 0, ζ)": {"ζ = 0": [0, 0, 0, 38, 38, 38, 40, 40, 42, 43, 43, 47, 47, 49, 51, 51, 51, 52, 53, 53, 57, 57, 57, "…", 386, 386, 388, 395, 401, 402], "ζ = 1/4*": [9, 9, 21, 33, 33, 38, 40, 40, 41, 43, 43, 45, 45, 49, 51, 51, 51, 53, 53, 54, 54, "…", 385, 385, 389, 394, 401, 402], "ζ = 1/2*": [18, 18, 24, 24, 37, 37, 40, 40, 41, 41, 42, 42, 48, 48, 48, 48, 50, 50, 50, 50, 54, 54, 57, 57, 61, 61, 61, 61, 66, 66, "…", 376, 376, 382, 382, 385, 385, 392, 392, 402, 402]}}, "density_of_states": {"bin_width_cm-1": 25, "percent_of_modes": [1, 7, 13, 11, 7, 11, 8, 8, 6, 4, 0, 0, 10, 3, 5, 6, 0]}, "mean_frequency_cm-1": 176, "mean_frequency_by_element_cm-1": {"Ba": 75, "Ge": 208, "Sb": 113, "S": 218}, "debye_temperature_of_the_mean_frequency_K": 337, "widest_gap_cm-1": 53, "branch_groups": [{"branches": 156, "range_cm-1": [0, 245], "kinetic_energy_percent": {"S": 52, "Sb": 28, "Ba": 15}}, {"branches": 24, "range_cm-1": [298, 332], "kinetic_energy_percent": {"S": 84, "Sb": 16}}, {"branches": 8, "range_cm-1": [349, 354], "kinetic_energy_percent": {"S": 89}}, {"branches": 4, "range_cm-1": [363, 365], "kinetic_energy_percent": {"S": 99}}, {"branches": 12, "range_cm-1": [374, 402], "kinetic_energy_percent": {"S": 67, "Ge": 32}}], "zero_point_energy_meV_per_atom": 32.7, "vibrational_free_energy_meV_per_atom": {"50 K": 32, "100 K": 27, "200 K": 6, "298 K": -26, "600 K": -166, "1000 K": -410}, "vibrational_entropy_J_per_K_mol_atoms": {"50 K": 5.3, "100 K": 13.6, "200 K": 26.5, "298 K": 35.4, "600 K": 52.1, "1000 K": 64.7}, "isochoric_heat_capacity_J_per_K_mol_atoms": {"50 K": 8.5, "100 K": 15.5, "200 K": 21.3, "298 K": 23.1, "600 K": 24.5, "1000 K": 24.8}, "isochoric_specific_heat_at_298_K_J_per_g_K": 0.34, "mean_on_site_force_constant_N_per_m": {"Ba": 54, "Ge": 258, "Sb": 139, "S": 108}, "rms_displacement_along_one_axis_at_298_K_Å": {"Ba": 0.125, "Ge": 0.107, "Sb": 0.123, "S": 0.124}, "rms_displacement_along_one_axis_at_0_K_Å": {"Ba": 0.044, "Ge": 0.043, "Sb": 0.043, "S": 0.057}, "rms_displacement_by_axis_at_298_K_Å": {"Ba": {"c": 0.12, "perpendicular to c": 0.127}, "Ge": {"c": 0.096, "perpendicular to c": 0.111}, "Sb": {"c": 0.131, "perpendicular to c": 0.119}, "S": {"c": 0.117, "perpendicular to c": 0.127}}}, "structure": {"cell": {"a": 11.393, "c": 13.569}, "sites": [["Ba", "8g", 0.2334, 0.7334, 0.25], ["Ge", "4b", 0, 0, 0.25], ["Sb", "8h", 0.039, 0.845, 0], ["Sb", "8h", 0.1309, 0.4126, 0], ["S", "8h", 0.2306, 0.7437, 0], ["S", "16i", 0.0192, 0.1531, 0.3492], ["S", "16i", 0.021, 0.3185, 0.1335]], "relaxed_in": "r²SCAN+rVV10", "starting_structure": "a measured one from the Crystallography Open Database"}, "ground_state": {"method": "r²SCAN+rVV10", "program": "dft", "energy_above_hull_meV_per_atom": 0, "magnetic_order": "none"}, "notes_on_the_results": {"notes": ["The optical frequencies at Γ are without the shift of the longitudinal modes, which takes none above the highest.", "The zone's boundary is listed only where a wave doubles the cell. The softest mode there has 58% of its kinetic energy on Sb, 21% on S and 17% on Ba, and moves the atoms mostly perpendicular to c. Sb moves furthest."]}, "run_times": {"this_property": ["r²SCAN+rVV10 single point, 44 runs: from 20 s to 3.6 min (both of those: 68 atoms, 16 k-points) on 16 vCPUs, summing to 61 min.", "r²SCAN DFPT permittivity and Born charges with their ground state (68 atoms, 3×3×3 k-mesh, further k-points of its own for the field's response): 2.2 min on 16 vCPUs (AMD EPYC).", "phonopy, phonon spectrum and thermal properties from given force constants (68 atoms): 9 s on 4 vCPUs (AMD EPYC).", "phonopy, phonon density of states from given force constants (68 atoms): 2 s on 4 vCPUs (AMD EPYC).", "phonopy, phonon dispersion from given force constants (68 atoms): 2 s on 4 vCPUs (AMD EPYC).", "Together these used 17 vCPU-hours."]}}